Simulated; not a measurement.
{"formula": "Mg3Ag2Al", "space_group": "P4/mmm", "property": "Bader charges", "method": {"name": "r²SCAN, with Bader's analysis of the density", "program": "our DFT code", "known_error": "In our tests on over 100 crystals, our DFT code's and VASP's mean charges of an element differed by 0.01 e in the median, and by about 0.3 e at most, in perchlorates, where our DFT code's match a calculation with all the electrons."}, "notes": ["A Bader charge is not an oxidation state: in a salt it's usually smaller, and in an alloy it also counts how the atoms share the space.", "Our own script averages the atoms' charges, and gives any maximum of the density on a bond between two like atoms of a non-metal or metalloid to those atoms.", "Electrons between the atoms, as in an electride, count as an atom's unless the density has a maximum there."], "values": {"mean_charges_e": {"Mg": 1.55, "Ag": -1.62, "Al": -1.4}, "mean_basin_volumes_Å3": {"Mg": 6.3, "Ag": 30.1, "Al": 30.9}}, "structure": {"cell": {"a": 3.33, "c": 9.921}, "sites": [["Mg", "1a", 0, 0, 0], ["Mg", "2g", 0, 0, 0.3247], ["Ag", "2h", 0.5, 0.5, 0.1661], ["Al", "1d", 0.5, 0.5, 0.5]], "relaxed_in": "r²SCAN", "starting_structure": "a calculated one from the Alexandria database"}, "ground_state": {"method": "r²SCAN", "program": "our DFT code", "energy_above_hull_meV_per_atom": 55, "magnetic_order": "none"}, "repeats": [{"of": "Bader's analysis", "report": ["The program critic2 divided VASP's r²SCAN density of our DFT code's structure among the atoms by Bader's method.", "Bader charges, in e, as each element's mean: Mg +1.50, Ag −1.58 and Al −1.36."]}], "notes_on_the_results": {"notes": ["The remaining notes are on the crystal's structure and ground state.", "The crystal lies 55 meV per atom above another structure of this formula, one built by analogy with a form of Mg₃Pt₂Al, in space group Fd-3m."]}, "run_times": {"this_property": ["Our DFT code, r²SCAN single point with Bader charges (6 atoms, 768 k-points): 11 s on 4 vCPUs (Intel Xeon)."]}}